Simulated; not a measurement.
{"material": "amorphous SiO₂/largely crystalline HfO₂ with an oxide layer of 50% Sn and 50% W, at 10.9×10¹⁴ cations/cm²", "family": "thinner and thicker dipole layers between amorphous silica and largely crystalline hafnia", "design": {"dopant": "W", "codopant": "Sn", "share": 50, "cations": 12}, "added_cations_1e14_per_cm2": {"Sn": 5.44, "W": 5.44}, "method": "Learned potentials made this structure. NEP89 quenched the two films, and PET-MAD relaxed them, and then, with every mass set to 25 u, melted the middle of the stack at 5000 K, held it at 3200 K for 4.5 ps, cooled it to 1400 K in 9 ps and then to 100 K, and relaxed it. r²SCAN at 500 eV (PAW, Γ point, dipole correction) then relaxed it for up to 12 steps, towards 0.12 eV/Å. Atoms tagged 0 stayed where the potentials put them, and those tagged 2 moved as one body. The undoped stacks' and crystalline oxides' values were calculated beforehand in the DFT code, with the same PAW files. A threshold shift is the vacuum step of a blank, which is the same stack with a layer of HfO₂, less this stack's. The blank's layer has as many cations as this one. What HSE06 adds to the blank is taken from a blank with eight. No cell was tested for whether bonds still join the silica to the hafnia.", "check_against_measurements": "At this dose the method failed its check. With La, Al and Y, mean shifts from the blank were 0.37 V off, where predicting no shift gives 0.29, though the three came out in the measured order. From the stack with no layer, which wasn't the check's zero, they were 0.20 V off. The measured values were interpolated or scaled from other doses, and the other elements and quantities are unchecked at this one. No measured shift was compared for Sn. No measured shift was compared for W.", "limits": "There is no silicon channel, gate metal or fixed charge, and the layer was put at the interface by hand. The potentials have no explicit long-range electrostatics. PET-MAD's energies favour large dipoles more than r²SCAN's do, so it probably exaggerates differences between layers. The slab's free faces can set its gap. The melt's height is fixed by an assumed volume for each oxide, which the added thickness mostly repeats.", "note": "This is one small glass. Its step scatters from glass to glass by 0.6 to 1.2 V, depending on the layer, so only the mean of many is a prediction. A state's shares are as the DFT code divides it among the atoms, and another division would give other shares.", "zero_of_the_shifts": "The blank only adds HfO₂ to HfO₂, which should shift nothing, yet its vacuum step lies 0.41 ± 0.05 V from that of the stack with no layer, for an unknown cause. So the zero of these shifts is unsure by about that much, and those from the blank were mostly more negative than the measured ones.", "threshold_shift_of_all_cells_V": {"mean": -0.424, "standard_error": 0.084, "cells": 115, "mean_from_the_stack_with_no_layer": -0.031}, "r2SCAN": {"vacuum_step_hafnia_less_silica_eV": -1.865, "slab_gap_eV": 3.233, "highest_filled_state_shares": {"O": 0.95, "Si": 0.0, "Hf": 0.05, "Sn": 0.0, "W": 0.0}, "lowest_empty_state_shares": {"O": 0.41, "Si": 0.0, "Hf": 0.05, "Sn": 0.05, "W": 0.49}, "threshold_shift_V": 0.055, "largest_force_left_eV_per_angstrom": 0.258, "dopants": {"Sn": {"effective_coordination_number": 4.8, "oxygen_bond_angstrom": 2.01, "share_of_its_oxygens_on_Si": 0.14, "share_of_its_oxygens_on_Hf": 0.61}, "W": {"effective_coordination_number": 4.49, "oxygen_bond_angstrom": 1.835, "share_of_its_oxygens_on_Si": 0.21, "share_of_its_oxygens_on_Hf": 0.48}}, "Si_O_Si_bridges": 42, "oxygens_on_one_Si": 12, "O_O_bonds": 0}, "structure_from_the_learned_potentials": {"cell_angstrom": [10.5, 10.5, 32.0], "elements": "O Si Si Si O O O Si O O O Si Si O Si O Si Si Si O Si O O Si O O O Si Si O O O O O Si O O Si O O Si O O O O Si O O Si O O O O Si O Si O O O Si Si O O Si O O O O O O O O Hf O O Hf O O O O Hf O O Hf Hf O Hf O O O Hf O Hf O O O O O Hf O Hf O O O Hf O O Hf O O Hf Hf O O Hf O O O O Hf Hf O O O O Hf O Hf O O Hf O O O Hf O O O Hf O Hf O O Hf O O O Sn O O O O O O O O O O W O O Sn Sn O W O O W W O O Sn O O O O Sn W O O O Sn O O O W", "tags": "111000111110010001101110010110011100010110000011001010110000011100100001212122111212211222111112212121112212111121222211221111222212112222221121111111111111111111111111111111111111111111", "positions_angstrom": [[4.513, 3.416, 12.518], [3.346, 3.954, 11.541], [6.34, 7.447, 9.306], [1.159, 3.825, 6.107], [6.919, 7.622, 6.123], [6.469, 1.469, 6.344], [10.166, 3.947, 9.96], [9.529, 2.586, 10.653], [8.686, 9.911, 13.877], [7.734, 0.054, 11.284], [2.621, 8.016, 12.18], [8.874, 3.632, 6.432], [10.361, 4.846, 8.608], [6.343, 10.255, 13.663], [3.841, 4.795, 5.911], [1.033, 4.197, 7.694], [7.846, 0.888, 7.022], [7.252, 1.057, 10.093], [4.688, 10.046, 10.02], [4.77, 3.497, 5.512], [6.597, 6.882, 12.122], [10.023, 1.142, 10.08], [9.057, 6.531, 15.317], [8.081, 8.376, 7.006], [1.217, 0.791, 8.344], [6.58, 2.745, 13.953], [1.856, 8.238, 7.524], [2.901, 5.219, 15.208], [0.494, 10.486, 9.526], [8.982, 2.022, 6.726], [10.392, 9.069, 8.976], [3.09, 5.52, 11.882], [5.492, 8.636, 10.011], [7.314, 5.734, 13.085], [2.26, 1.358, 7.241], [3.602, 4.779, 7.51], [3.718, 9.927, 8.734], [7.565, 9.788, 12.684], [2.317, 4.683, 5.318], [7.897, 2.518, 10.418], [2.441, 9.587, 11.869], [7.567, 8.204, 8.566], [1.594, 2.268, 6.092], [10.159, 4.002, 5.481], [4.715, 6.122, 5.589], [6.066, 3.047, 6.395], [1.688, 4.439, 14.52], [5.637, 0.866, 9.99], [0.318, 7.854, 8.0], [0.245, 6.421, 8.774], [1.444, 9.923, 10.678], [8.157, 9.908, 6.465], [1.793, 10.282, 13.162], [4.162, 3.597, 8.452], [5.086, 7.064, 12.626], [3.492, 6.8, 12.772], [7.372, 3.883, 5.871], [3.384, 2.216, 8.053], [7.768, 0.681, 8.607], [3.17, 9.232, 7.358], [5.41, 7.195, 6.599], [3.896, 3.88, 10.008], [10.094, 3.509, 16.775], [2.336, 0.559, 14.452], [5.585, 6.609, 8.114], [2.811, 0.039, 6.465], [3.881, 10.164, 11.407], [9.612, 7.793, 6.879], [8.996, 4.578, 7.755], [4.389, 8.449, 6.667], [5.712, 3.369, 7.967], [3.162, 6.589, 14.358], [4.305, 0.132, 26.253], [5.285, 1.695, 19.665], [5.777, 0.133, 24.868], [3.044, 0.239, 22.482], [3.012, 8.889, 26.625], [8.297, 7.131, 24.674], [7.151, 0.426, 21.067], [9.618, 8.999, 22.372], [5.781, 5.531, 21.537], [8.3, 3.632, 24.675], [9.186, 8.545, 19.082], [4.305, 3.632, 26.256], [6.889, 5.385, 25.159], [5.811, 9.258, 15.962], [2.037, 6.443, 18.352], [5.772, 7.133, 24.866], [0.206, 1.882, 26.676], [0.205, 8.883, 26.678], [4.376, 1.778, 17.802], [7.122, 5.269, 23.029], [9.432, 4.063, 18.586], [0.35, 10.434, 17.294], [4.802, 10.314, 21.601], [3.052, 0.133, 24.667], [5.453, 8.881, 26.681], [2.237, 8.86, 22.875], [9.557, 3.632, 26.256], [7.569, 1.046, 16.101], [1.638, 5.386, 25.154], [1.953, 1.926, 23.101], [5.837, 6.599, 17.101], [7.12, 4.618, 15.89], [1.642, 1.884, 25.152], [0.521, 7.135, 24.863], [4.271, 5.409, 22.887], [6.892, 1.882, 25.161], [4.802, 7.429, 21.547], [8.399, 8.94, 16.411], [8.676, 7.141, 22.611], [0.609, 5.273, 21.185], [5.777, 3.633, 24.869], [9.654, 5.348, 22.742], [1.641, 8.885, 25.151], [0.526, 0.134, 24.862], [0.203, 5.384, 26.678], [5.45, 5.384, 26.682], [0.466, 5.373, 19.043], [3.198, 3.62, 22.556], [9.555, 7.133, 26.255], [8.303, 0.126, 24.675], [1.783, 5.407, 22.964], [1.14, 1.685, 14.855], [4.196, 10.285, 17.97], [8.508, 0.253, 22.539], [3.05, 3.635, 24.672], [9.56, 0.13, 26.255], [8.263, 5.385, 26.629], [8.266, 1.885, 26.63], [2.201, 9.721, 17.563], [3.01, 5.388, 26.625], [7.136, 1.874, 23.074], [7.327, 7.092, 21.214], [6.89, 8.883, 25.159], [3.045, 7.142, 24.669], [0.524, 3.635, 24.863], [3.013, 1.885, 26.624], [4.302, 7.134, 26.254], [5.453, 1.882, 26.681], [3.038, 7.018, 22.423], [0.801, 7.656, 17.322], [8.263, 8.882, 26.632], [8.498, 3.634, 22.524], [3.608, 1.404, 13.899], [4.97, 1.915, 15.957], [1.372, 8.935, 19.623], [0.728, 3.156, 13.414], [1.989, 3.134, 11.852], [9.72, 1.953, 22.482], [6.698, 6.455, 10.548], [7.467, 8.208, 12.317], [1.768, 3.568, 21.075], [4.896, 3.886, 17.746], [2.357, 6.389, 20.548], [7.48, 3.614, 18.37], [7.149, 8.986, 22.991], [0.014, 2.294, 18.981], [7.378, 10.029, 15.344], [4.306, 4.348, 15.022], [9.822, 2.553, 12.224], [0.563, 1.93, 20.876], [0.526, 1.84, 17.019], [5.928, 5.583, 19.511], [8.198, 5.164, 14.611], [4.461, 1.91, 22.7], [2.637, 5.411, 16.791], [10.29, 8.921, 20.392], [4.9, 2.756, 14.276], [8.436, 5.871, 17.988], [9.599, 3.901, 20.716], [5.246, 8.478, 17.683], [7.071, 3.299, 21.105], [2.594, 10.05, 15.663], [4.734, 3.7, 21.187], [2.087, 0.682, 20.827], [9.322, 7.469, 17.266], [5.808, 1.92, 21.356], [10.26, 7.161, 21.1], [3.333, 7.939, 17.932], [9.835, 0.192, 20.691], [6.15, 8.901, 21.143], [9.469, 4.032, 14.2], [6.376, 8.78, 19.206], [2.433, 1.607, 17.648], [6.308, 4.97, 17.888]]}, "structure_after_r2SCAN": {"cell_angstrom": [10.5, 10.5, 32.0], "elements": "O Si Si Si O O O Si O O O Si Si O Si O Si Si Si O Si O O Si O O O Si Si O O O O O Si O O Si O O Si O O O O Si O O Si O O O O Si O Si O O O Si Si O O Si O O O O O O O O Hf O O Hf O O O O Hf O O Hf Hf O Hf O O O Hf O Hf O O O O O Hf O Hf O O O Hf O O Hf O O Hf Hf O O Hf O O O O Hf Hf O O O O Hf O Hf O O Hf O O O Hf O O O Hf O Hf O O Hf O O O Sn O O O O O O O O O O W O O Sn Sn O W O O W W O O Sn O O O O Sn W O O O Sn O O O W", "tags": "111000111110010001101110010110011100010110000011001010110000011100100001212122111212211222111112212121112212111121222211221111222212112222221121111111111111111111111111111111111111111111", "positions_angstrom": [[4.626, 3.57, 12.474], [3.405, 4.017, 11.521], [6.339, 7.465, 9.292], [1.159, 3.825, 6.107], [6.919, 7.622, 6.123], [6.469, 1.469, 6.344], [10.2, 3.963, 9.972], [9.566, 2.606, 10.67], [9.016, 9.945, 13.629], [7.764, 0.122, 11.235], [2.678, 8.1, 12.15], [8.874, 3.632, 6.432], [10.361, 4.846, 8.608], [6.753, 10.646, 13.793], [3.841, 4.795, 5.911], [1.033, 4.197, 7.694], [7.846, 0.888, 7.022], [7.267, 1.122, 10.065], [4.726, 10.086, 9.981], [4.77, 3.497, 5.512], [6.624, 6.992, 12.112], [10.036, 1.155, 10.091], [9.347, 6.848, 15.222], [8.081, 8.376, 7.006], [1.217, 0.791, 8.344], [6.837, 3.133, 13.8], [1.856, 8.238, 7.524], [3.083, 5.312, 15.158], [0.497, 10.492, 9.528], [8.982, 2.022, 6.726], [10.392, 9.069, 8.976], [3.046, 5.571, 11.839], [5.498, 8.66, 9.986], [7.508, 5.975, 13.074], [2.26, 1.358, 7.241], [3.602, 4.779, 7.51], [3.718, 9.927, 8.734], [7.695, 9.934, 12.666], [2.317, 4.683, 5.318], [7.934, 2.568, 10.413], [2.505, 9.673, 11.849], [7.567, 8.204, 8.566], [1.594, 2.268, 6.092], [10.159, 4.002, 5.481], [4.715, 6.122, 5.589], [6.066, 3.047, 6.395], [1.945, 4.399, 14.521], [5.653, 0.92, 9.949], [0.318, 7.854, 8.0], [0.245, 6.421, 8.774], [1.449, 9.953, 10.697], [8.157, 9.908, 6.465], [1.988, 10.45, 13.149], [4.162, 3.597, 8.452], [5.105, 6.999, 12.594], [3.499, 6.844, 12.716], [7.372, 3.883, 5.871], [3.384, 2.216, 8.053], [7.768, 0.681, 8.607], [3.17, 9.232, 7.358], [5.41, 7.195, 6.599], [3.933, 3.919, 9.997], [10.372, 3.885, 16.721], [2.556, 0.745, 14.415], [5.585, 6.609, 8.114], [2.811, 0.039, 6.465], [3.938, 10.236, 11.373], [9.612, 7.793, 6.879], [8.996, 4.578, 7.755], [4.389, 8.449, 6.667], [5.712, 3.369, 7.967], [3.18, 6.685, 14.3], [4.756, 0.613, 26.146], [5.622, 2.146, 19.573], [6.229, 0.614, 24.761], [3.486, 0.688, 22.382], [3.464, 9.37, 26.518], [8.749, 7.612, 24.567], [7.583, 0.99, 20.934], [10.004, 9.441, 22.26], [6.164, 5.926, 21.413], [8.752, 4.113, 24.568], [9.623, 8.949, 18.946], [4.757, 4.114, 26.149], [7.341, 5.866, 25.052], [6.664, 10.036, 16.331], [2.506, 6.7, 18.303], [6.224, 7.614, 24.759], [0.658, 2.363, 26.569], [0.657, 9.365, 26.571], [4.697, 2.229, 17.677], [7.553, 5.779, 22.915], [9.783, 4.522, 18.516], [0.843, 10.9, 17.518], [5.253, 10.771, 21.542], [3.503, 0.614, 24.56], [5.904, 9.362, 26.574], [2.67, 9.331, 22.774], [10.009, 4.113, 26.149], [8.658, 1.551, 15.681], [2.09, 5.868, 25.047], [2.39, 2.376, 22.979], [6.292, 7.143, 16.954], [7.416, 4.956, 15.854], [2.094, 2.365, 25.046], [0.973, 7.617, 24.756], [4.698, 5.871, 22.797], [7.344, 2.364, 25.054], [5.183, 7.875, 21.433], [9.259, 9.416, 16.176], [9.066, 7.557, 22.501], [0.98, 5.713, 21.102], [6.229, 4.114, 24.762], [10.089, 5.793, 22.701], [2.093, 9.366, 25.044], [0.978, 0.615, 24.755], [0.655, 5.865, 26.572], [5.902, 5.865, 26.575], [0.821, 5.826, 18.956], [3.586, 4.104, 22.428], [10.006, 7.614, 26.148], [8.755, 0.608, 24.568], [2.206, 5.862, 22.864], [1.297, 1.793, 14.823], [4.393, 10.686, 17.859], [8.929, 0.732, 22.417], [3.501, 4.116, 24.565], [10.011, 0.611, 26.148], [8.715, 5.866, 26.522], [8.718, 2.366, 26.523], [2.509, 9.874, 17.506], [3.461, 5.87, 26.518], [7.587, 2.354, 22.977], [7.723, 7.544, 21.089], [7.342, 9.364, 25.052], [3.497, 7.623, 24.562], [0.976, 4.116, 24.756], [3.465, 2.367, 26.517], [4.754, 7.616, 26.147], [5.905, 2.364, 26.574], [3.449, 7.47, 22.328], [1.28, 7.998, 17.277], [8.715, 9.363, 26.525], [8.894, 4.113, 22.425], [3.858, 1.597, 13.984], [5.479, 2.227, 15.904], [1.804, 9.287, 19.632], [0.858, 3.221, 13.387], [2.093, 3.133, 11.839], [10.14, 2.436, 22.328], [6.765, 6.532, 10.559], [7.282, 8.409, 12.381], [2.106, 4.007, 20.979], [5.268, 4.362, 17.622], [2.762, 6.76, 20.47], [7.797, 4.143, 18.365], [7.558, 9.475, 22.868], [0.396, 2.781, 18.95], [8.083, 10.497, 15.262], [4.557, 4.57, 14.947], [9.912, 2.582, 12.239], [1.012, 2.319, 20.776], [0.906, 2.262, 16.972], [6.194, 6.141, 19.379], [8.479, 5.467, 14.549], [4.905, 2.398, 22.573], [2.885, 5.603, 16.732], [10.684, 9.334, 20.297], [5.177, 2.99, 14.208], [8.822, 6.34, 17.902], [9.876, 4.466, 20.614], [5.649, 8.971, 17.638], [7.363, 3.864, 21.062], [2.831, 10.233, 15.617], [5.015, 4.199, 21.002], [2.569, 1.131, 20.697], [9.786, 7.845, 17.146], [6.218, 2.373, 21.228], [10.627, 7.588, 21.015], [3.805, 8.193, 17.912], [10.253, 0.614, 20.592], [6.542, 9.315, 21.076], [9.738, 4.346, 14.064], [6.745, 9.367, 19.159], [2.844, 2.477, 17.339], [6.652, 5.468, 17.79]]}, "run_times": ["melt and quench of 2 cells with the learned potential PET-MAD, 64 runs (186 atoms): 2,515 to 9,291 s each on 4 vCPUs (AMD EPYC, Intel Xeon).", "r²SCAN relaxation, 127 runs (186 atoms): 167 to 864 s each on 16 vCPUs (AMD EPYC, Intel Xeon).", "HSE06 single point, 4 runs (186 atoms): 613 to 890 s each on 16 vCPUs (AMD EPYC)."]}